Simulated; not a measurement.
{"material": "Nb₂Se₃ on GaN(000-1)", "family": "contacts to nitride semiconductors", "design": {"semiconductor": "GaN", "face": "(000-1)", "contact": "Nb2Se3"}, "name": "Nb₂Se₃ on GaN(000-1)", "semiconductor": "GaN", "semiconductor_face": "(000-1)", "contact": "Nb2Se3", "contact_structure": "relaxed from COD 2107255", "contact_space_group": "P2_1/m", "spin": "none, so any magnetic order is left out", "terminating_element": null, "segregated_element": null, "method": "Periodic cells of alternating semiconductor and contact, each with two interfaces and its own orientation of the contact, which takes the strain. The learned potential PET-MAD chose each cell's endings and arrangement. Our DFT code then relaxed all but the semiconductor's middle in r²SCAN (PAW, 480 eV). A barrier joins r²SCAN's Fermi level to the bulk's HSE06 band edges through the electrostatic potential in that middle, with spin–orbit coupling in the valence edge. It is the named face's, and the interface energy is the mean of that face's and the opposite one's. The interface energy is against the bulk semiconductor and the strained contact, whose strain energy is the learned potential's, at the chemical potentials given, which are in the middle of any range that is left free, and against the pure element for any added atoms. That with no reservoir has each cell at the potentials that favour it least, of those that the two crystals allow. A relaxation has settled once its forces are under 0.12 eV/Å and the next step promises under 0.03 eV, or once they are under 0.35 eV/Å and two steps have gained under 0.03 eV.", "check_against_measurements": {"summary": "This method failed its comparison with measurements on such contacts. Against published electron barriers of 13 contacts on GaN and AlN, it was 1.16 eV off (root mean square), though studies of n-type and p-type layers differ by more than that among themselves. Within one study, the difference between two contacts was 1.00 eV off, which is worse than the 0.42 eV of predicting none. AlGaN₂, BN, most compounds and interface energies are unchecked. That comparison came before the search was made to favour stoichiometric faces, and a rerun of most of its cases was still worse than predicting none. The calculated gaps of GaN and AlN are 3.15 and 5.61 eV, against a measured 3.43 (Liu et al., MRS Proceedings) and 6.02 (Physical Review B 82, 075208, 2010). So these values are this method's, and aren't known to be a real contact's.", "properties": {}}, "notes": ["with one cell, the barrier is that of the arrangement found, and another search could give a different one", "on this polar face the barrier is rough, as the potential's slope in the semiconductor's middle is followed in a straight line to the face", "every interface is clean and at 0 K; the search lets the outer 3 to 4 Å of each crystal mix, which for a reactive metal can take up most or all of the contact, as that may be only 11 Å thick", "the search is short and can miss the lowest arrangement, and the barriers have no image lowering or band bending", "the k-mesh is shifted to leave out the zone's centre, so states at a band's very edge aren't sampled; a negative barrier means that the Fermi level lies in the band, and its size is rough", "VASP supplied the band edges' small steps from the k-mesh to the true extrema, and the spin–orbit shift", "in choosing the cells, any more or less N than a stoichiometric face has was priced at whichever end of the semiconductor's range of chemical potentials favours it least", "the search could add or remove outer atoms, so the element that meets the contact needn't be the one that usually ends this face"], "electron_barrier_eV": 0.61, "hole_barrier_eV": 2.54, "hse06_band_gap_eV": 3.15, "interface_energy_J_per_m2": 1.4, "interface_energy_with_no_reservoir_J_per_m2": 1.55, "values_are": "means over the cells", "cells_without_a_result": 0, "barrier_standard_error_eV": 0.27, "barrier_standard_error_is": "from the 0.27 eV by which such a contact's cells usually scatter", "chemical_potentials_against_the_elements_eV": {"Ga": -0.65, "N": -0.65, "Nb": -1.25, "Se": -0.83}, "cells": [{"contact_face": "(001)", "contact_strains_percent": [6.1, -3.4], "area_angstrom2": 70.4, "formula": "Ga71N71Nb21Se30", "electron_barrier_eV": 0.61, "hole_barrier_eV": 2.54, "interface_energy_J_per_m2": 1.4, "rough_electron_barrier_at_the_opposite_face_eV": -0.22, "k_mesh": [4, 2, 1], "largest_force_eV_per_angstrom": 0.11, "relaxation_settled": true, "thickest_mixed_layer_angstrom": 0.5, "contact_atoms": 51, "contact_atoms_over_3.6_angstrom_from_the_semiconductors": 37, "structure_from_the_learned_potential": {"lattice_angstrom": [[6.377, 0.0, 0.0], [0.0, 11.045, 0.0], [1.586, 4.129, 39.0]], "species": ["Se", "Se", "Se", "Nb", "Nb", "Nb", "Nb", "Nb", "Nb", "Se", "Se", "Se", "Se", "Se", "Se", "Ga", "Ga", "Ga", "Ga", "Ga", "Ga", "N", "N", "N", "N", "N", "Ga", "Ga", "N", "N", "N", "Ga", "Ga", "Ga", "Ga", "Ga", "Ga", "Ga", "Ga", "N", "N", "N", "N", "N", "N", "N", "N", "Ga", "Ga", "Ga", "Ga", "Ga", "Ga", "Ga", "Ga", "N", "N", "N", "N", "N", "N", "N", "N", "Ga", "Ga", "Ga", "Ga", "Ga", "Ga", "Ga", "Ga", "N", "N", "N", "N", "N", "N", "N", "N", "Ga", "Ga", "Ga", "Ga", "Ga", "Ga", "Ga", "Ga", "N", "N", "N", "N", "N", "N", "N", "N", "Ga", "Ga", "Ga", "Ga", "Ga", "Ga", "Ga", "Ga", "N", "N", "N", "N", "N", "N", "N", "N", "Ga", "Ga", "Ga", "Ga", "Ga", "Ga", "Ga", "Ga", "N", "N", "N", "N", "N", "N", "N", "N", "Ga", "Ga", "Ga", "Ga", "Ga", "Ga", "Ga", "Ga", "N", "N", "N", "N", "N", "N", "N", "N", "Ga", "Ga", "Ga", "Ga", "Ga", "Ga", "Nb", "Ga", "N", "N", "N", "N", "N", "N", "N", "Nb", "Nb", "Se", "Se", "Se", "Se", "Se", "Se", "Nb", "Nb", "Nb", "Nb", "Nb", "Nb", "Se", "Se", "Se", "Se", "Se", "Se", "Nb", "Nb", "Nb", "Se", "Se", "Se", "Se", "Se", "Se", "Nb", "Nb", "Nb", "Se", "Se", "Se"], "cartesian_positions_angstrom": [[5.862, 8.286, -15.99], [5.737, 4.57, -16.075], [5.716, 0.948, -16.072], [1.938, 0.916, -14.705], [1.95, 4.629, -14.674], [4.306, 6.472, -14.616], [4.296, 10.096, -14.587], [1.929, 8.288, -14.544], [4.302, 2.766, -14.512], [0.368, 6.329, -13.204], [0.396, 10.281, -13.208], [0.641, 2.742, -13.189], [3.858, 8.252, -12.849], [3.709, 4.718, -12.866], [3.625, 0.836, -12.864], [0.037, 5.6, -10.796], [1.494, 2.744, -10.793], [0.052, 10.973, -10.787], [3.225, 5.452, -10.583], [3.214, 0.065, -10.569], [4.732, 8.278, -10.557], [-0.032, 3.757, -10.127], [1.563, 0.928, -10.104], [1.65, 6.44, -10.093], [4.808, 6.425, -10.064], [6.374, 9.157, -10.091], [4.77, 2.752, -10.531], [1.628, 8.284, -10.622], [3.116, 3.587, -10.053], [4.882, 0.9, -10.05], [3.162, 9.268, -10.001], [1.576, 0.926, -8.091], [-0.002, 3.709, -8.093], [4.797, 6.428, -8.061], [3.157, 3.644, -8.05], [4.821, 0.907, -8.046], [1.608, 6.438, -8.068], [6.378, 9.192, -8.064], [3.177, 9.224, -8.013], [4.788, 2.762, -7.5], [1.592, 8.274, -7.473], [3.196, 5.5, -7.494], [3.19, 0.03, -7.482], [4.777, 8.277, -7.484], [1.558, 2.754, -7.476], [0.016, 5.529, -7.474], [0.018, 11.022, -7.465], [0.005, 5.523, -5.489], [1.594, 8.279, -5.483], [0.007, -0.006, -5.484], [1.584, 2.758, -5.49], [3.192, 5.516, -5.496], [4.783, 8.281, -5.489], [3.189, 0.012, -5.489], [4.786, 2.763, -5.497], [4.783, 6.44, -4.893], [6.376, 9.198, -4.886], [4.788, 0.922, -4.893], [6.373, 3.684, -4.888], [1.6, 6.439, -4.889], [3.188, 9.208, -4.896], [1.594, 0.92, -4.884], [3.185, 3.675, -4.897], [4.783, 6.443, -2.917], [6.377, 9.204, -2.917], [4.783, 0.92, -2.917], [6.377, 3.682, -2.917], [1.594, 6.443, -2.917], [3.188, 9.204, -2.917], [1.594, 0.92, -2.917], [3.188, 3.682, -2.917], [0.0, 5.522, -2.277], [1.594, 8.284, -2.277], [0.0, 0.0, -2.277], [1.594, 2.761, -2.277], [3.188, 5.522, -2.277], [4.783, 8.284, -2.277], [3.188, 0.0, -2.277], [4.783, 2.761, -2.277], [0.0, 5.522, -0.32], [1.594, 8.284, -0.32], [0.0, 0.0, -0.32], [1.594, 2.761, -0.32], [3.188, 5.522, -0.32], [4.783, 8.284, -0.32], [3.188, 0.0, -0.32], [4.783, 2.761, -0.32], [4.783, 6.443, 0.32], [6.377, 9.204, 0.32], [4.783, 0.92, 0.32], [6.377, 3.682, 0.32], [1.594, 6.443, 0.32], [3.188, 9.204, 0.32], [1.594, 0.92, 0.32], [3.188, 3.682, 0.32], [4.783, 6.443, 2.277], [6.377, 9.204, 2.277], [4.783, 0.92, 2.277], [6.377, 3.682, 2.277], [1.594, 6.443, 2.277], [3.188, 9.204, 2.277], [1.594, 0.92, 2.277], [3.188, 3.682, 2.277], [0.0, 5.522, 2.917], [1.594, 8.284, 2.917], [0.0, 0.0, 2.917], [1.594, 2.761, 2.917], [3.188, 5.522, 2.917], [4.783, 8.284, 2.917], [3.188, 0.0, 2.917], [4.783, 2.761, 2.917], [0.007, 5.54, 4.869], [1.589, 8.282, 4.867], [0.0, -0.006, 4.852], [1.599, 2.769, 4.85], [3.186, 5.534, 4.873], [4.785, 8.284, 4.872], [3.189, -0.005, 4.861], [4.784, 2.765, 4.849], [4.781, 6.444, 5.531], [6.378, 9.209, 5.536], [4.787, 0.921, 5.494], [6.376, 3.688, 5.48], [1.599, 6.454, 5.56], [3.182, 9.196, 5.514], [1.589, 0.924, 5.484], [3.195, 3.685, 5.508], [0.002, 3.703, 7.396], [3.202, 3.664, 7.44], [4.795, 6.437, 7.478], [4.809, 0.924, 7.42], [0.007, 9.216, 7.49], [3.164, 9.164, 7.451], [1.569, 0.941, 7.405], [1.585, 6.472, 7.529], [4.775, 8.285, 8.101], [4.805, 2.751, 8.086], [0.001, 5.505, 8.105], [1.589, 2.777, 8.043], [3.181, 0.002, 7.989], [3.194, 5.489, 8.163], [6.384, 11.077, 8.133], [1.579, 8.318, 8.222], [4.822, 8.246, 10.034], [4.977, 2.79, 10.024], [3.117, 0.022, 9.841], [6.409, 5.428, 10.077], [1.416, 2.879, 9.965], [6.429, 0.049, 10.085], [3.202, 5.426, 10.241], [1.511, 8.357, 10.262], [1.621, 6.434, 10.585], [4.801, 6.392, 10.584], [1.645, 1.05, 10.654], [3.242, 9.278, 10.748], [4.7, 0.886, 10.752], [6.244, 9.329, 10.795], [3.254, 3.47, 10.775], [3.078, 1.652, 12.11], [4.399, 10.228, 12.126], [1.823, 6.974, 13.677], [1.983, 10.531, 13.37], [1.688, 3.244, 13.565], [5.142, 5.008, 14.018], [5.081, 1.339, 13.949], [5.146, 8.683, 14.066], [1.238, 8.997, 15.311], [3.64, 10.537, 15.364], [3.622, 3.301, 15.327], [3.672, 6.64, 15.311], [1.264, 5.038, 15.318], [1.265, 1.218, 15.198], [-0.198, 10.622, 16.829], [-0.153, 3.168, 16.799], [-0.178, 6.911, 16.751], [3.084, 8.628, 17.028], [3.013, 1.395, 17.034], [3.086, 5.004, 17.15], [0.824, 8.444, 18.602], [0.817, 1.398, 18.762], [0.806, 5.341, 18.592], [2.066, 10.491, 19.812], [2.056, 3.308, 19.86], [2.277, 6.888, 19.98], [5.1, 8.851, 19.903], [4.885, 1.372, 19.736], [5.102, 4.946, 19.917], [-0.029, 10.891, 21.157], [-0.041, 2.886, 21.172], [-0.037, 6.904, 20.969], [4.023, 10.644, 22.62], [4.03, 3.141, 22.625], [4.138, 6.912, 22.618]]}, "structure_relaxed_in_r2scan": {"lattice_angstrom": [[6.377, 0.0, 0.0], [0.0, 11.045, 0.0], [1.699, 4.121, 38.936]], "species": ["Se", "Se", "Se", "Nb", "Nb", "Nb", "Nb", "Nb", "Nb", "Se", "Se", "Se", "Se", "Se", "Se", "Ga", "Ga", "Ga", "Ga", "Ga", "Ga", "N", "N", "N", "N", "N", "Ga", "Ga", "N", "N", "N", "Ga", "Ga", "Ga", "Ga", "Ga", "Ga", "Ga", "Ga", "N", "N", "N", "N", "N", "N", "N", "N", "Ga", "Ga", "Ga", "Ga", "Ga", "Ga", "Ga", "Ga", "N", "N", "N", "N", "N", "N", "N", "N", "Ga", "Ga", "Ga", "Ga", "Ga", "Ga", "Ga", "Ga", "N", "N", "N", "N", "N", "N", "N", "N", "Ga", "Ga", "Ga", "Ga", "Ga", "Ga", "Ga", "Ga", "N", "N", "N", "N", "N", "N", "N", "N", "Ga", "Ga", "Ga", "Ga", "Ga", "Ga", "Ga", "Ga", "N", "N", "N", "N", "N", "N", "N", "N", "Ga", "Ga", "Ga", "Ga", "Ga", "Ga", "Ga", "Ga", "N", "N", "N", "N", "N", "N", "N", "N", "Ga", "Ga", "Ga", "Ga", "Ga", "Ga", "Ga", "Ga", "N", "N", "N", "N", "N", "N", "N", "N", "Ga", "Ga", "Ga", "Ga", "Ga", "Ga", "Nb", "Ga", "N", "N", "N", "N", "N", "N", "N", "Nb", "Nb", "Se", "Se", "Se", "Se", "Se", "Se", "Nb", "Nb", "Nb", "Nb", "Nb", "Nb", "Se", "Se", "Se", "Se", "Se", "Se", "Nb", "Nb", "Nb", "Se", "Se", "Se", "Se", "Se", "Se", "Nb", "Nb", "Nb", "Se", "Se", "Se"], "cartesian_positions_angstrom": [[5.776, 8.29, -15.984], [5.672, 4.571, -16.022], [5.637, 0.932, -16.019], [1.862, 0.856, -14.678], [1.895, 4.647, -14.643], [4.251, 6.457, -14.609], [4.219, 10.085, -14.58], [1.863, 8.305, -14.478], [4.248, 2.777, -14.445], [0.337, 6.316, -13.161], [0.352, 10.28, -13.17], [0.614, 2.73, -13.129], [3.891, 8.234, -12.849], [3.652, 4.762, -12.844], [3.542, 0.795, -12.853], [0.029, 5.602, -10.792], [1.49, 2.748, -10.796], [0.046, 10.981, -10.791], [3.217, 5.465, -10.59], [3.21, 0.062, -10.585], [4.74, 8.283, -10.589], [-0.047, 3.754, -10.104], [1.564, 0.928, -10.065], [1.643, 6.457, -10.076], [4.8, 6.436, -10.028], [6.389, 9.15, -10.082], [4.767, 2.758, -10.724], [1.637, 8.286, -10.789], [3.125, 3.592, -10.052], [4.872, 0.921, -10.051], [3.159, 9.261, -10.007], [1.576, 0.929, -8.107], [-0.014, 3.708, -8.13], [4.796, 6.434, -8.076], [3.164, 3.639, -8.095], [4.821, 0.924, -8.092], [1.607, 6.45, -8.105], [6.388, 9.189, -8.108], [3.172, 9.224, -8.059], [4.786, 2.766, -7.47], [1.594, 8.278, -7.45], [3.192, 5.502, -7.478], [3.194, 0.03, -7.469], [4.779, 8.287, -7.467], [1.558, 2.762, -7.464], [0.018, 5.532, -7.459], [0.012, 11.023, -7.457], [0.006, 5.524, -5.504], [1.594, 8.283, -5.497], [0.004, -0.005, -5.503], [1.582, 2.763, -5.508], [3.189, 5.517, -5.513], [4.783, 8.287, -5.506], [3.19, 0.014, -5.508], [4.784, 2.766, -5.51], [4.782, 6.443, -4.88], [6.377, 9.202, -4.87], [4.788, 0.924, -4.876], [6.373, 3.687, -4.871], [1.6, 6.442, -4.873], [3.189, 9.212, -4.878], [1.593, 0.923, -4.873], [3.184, 3.678, -4.879], [4.783, 6.443, -2.917], [6.377, 9.204, -2.917], [4.783, 0.92, -2.917], [6.377, 3.682, -2.917], [1.594, 6.443, -2.917], [3.188, 9.204, -2.917], [1.594, 0.92, -2.917], [3.188, 3.682, -2.917], [0.0, 5.522, -2.277], [1.594, 8.284, -2.277], [0.0, 0.0, -2.277], [1.594, 2.761, -2.277], [3.188, 5.522, -2.277], [4.783, 8.284, -2.277], [3.188, 0.0, -2.277], [4.783, 2.761, -2.277], [0.0, 5.522, -0.32], [1.594, 8.284, -0.32], [0.0, 0.0, -0.32], [1.594, 2.761, -0.32], [3.188, 5.522, -0.32], [4.783, 8.284, -0.32], [3.188, 0.0, -0.32], [4.783, 2.761, -0.32], [4.783, 6.443, 0.32], [6.377, 9.204, 0.32], [4.783, 0.92, 0.32], [6.377, 3.682, 0.32], [1.594, 6.443, 0.32], [3.188, 9.204, 0.32], [1.594, 0.92, 0.32], [3.188, 3.682, 0.32], [4.783, 6.443, 2.277], [6.377, 9.204, 2.277], [4.783, 0.92, 2.277], [6.377, 3.682, 2.277], [1.594, 6.443, 2.277], [3.188, 9.204, 2.277], [1.594, 0.92, 2.277], [3.188, 3.682, 2.277], [0.0, 5.522, 2.917], [1.594, 8.284, 2.917], [0.0, 0.0, 2.917], [1.594, 2.761, 2.917], [3.188, 5.522, 2.917], [4.783, 8.284, 2.917], [3.188, 0.0, 2.917], [4.783, 2.761, 2.917], [0.006, 5.534, 4.879], [1.59, 8.28, 4.881], [-0.002, -0.006, 4.866], [1.596, 2.766, 4.864], [3.186, 5.531, 4.88], [4.786, 8.285, 4.886], [3.185, -0.004, 4.876], [4.782, 2.762, 4.861], [4.782, 6.438, 5.518], [6.382, 9.21, 5.524], [4.785, 0.924, 5.49], [6.374, 3.684, 5.477], [1.599, 6.445, 5.546], [3.183, 9.198, 5.5], [1.586, 0.928, 5.485], [3.193, 3.685, 5.506], [-0.001, 3.687, 7.414], [3.197, 3.666, 7.457], [4.791, 6.438, 7.483], [4.8, 0.908, 7.439], [0.014, 9.216, 7.506], [3.17, 9.173, 7.46], [1.56, 0.932, 7.43], [1.597, 6.468, 7.536], [4.782, 8.282, 8.068], [4.8, 2.745, 8.088], [0.003, 5.496, 8.086], [1.586, 2.777, 8.05], [3.172, 0.005, 7.982], [3.2, 5.488, 8.153], [6.374, 11.072, 8.139], [1.59, 8.307, 8.188], [4.822, 8.29, 10.032], [4.891, 2.731, 10.048], [3.094, 0.025, 9.872], [6.395, 5.451, 10.061], [1.456, 2.831, 10.006], [6.408, 0.045, 10.154], [3.206, 5.446, 10.257], [1.545, 8.373, 10.27], [1.609, 6.424, 10.506], [4.801, 6.41, 10.529], [1.629, 1.044, 10.663], [3.259, 9.277, 10.677], [4.654, 0.885, 10.741], [6.282, 9.292, 10.751], [3.223, 3.51, 10.75], [3.101, 1.65, 12.316], [4.333, 10.238, 12.253], [1.831, 6.959, 13.519], [1.981, 10.487, 13.356], [1.629, 3.338, 13.49], [5.063, 5.06, 13.975], [5.202, 1.292, 13.88], [5.189, 8.66, 14.04], [1.338, 8.805, 15.269], [3.706, 10.525, 15.304], [3.683, 3.111, 15.162], [3.637, 6.854, 15.315], [1.214, 5.129, 15.234], [1.333, 1.357, 15.168], [-0.093, 10.594, 16.71], [-0.108, 3.174, 16.693], [-0.159, 6.915, 16.709], [3.173, 8.684, 17.076], [3.118, 1.36, 16.986], [3.108, 4.974, 16.979], [0.884, 8.405, 18.563], [0.883, 1.372, 18.641], [0.855, 5.334, 18.529], [2.119, 10.491, 19.773], [2.117, 3.279, 19.785], [2.307, 6.846, 19.94], [5.156, 8.822, 19.866], [4.973, 1.364, 19.644], [5.139, 4.944, 19.846], [0.022, 10.92, 21.085], [0.015, 2.854, 21.09], [0.004, 6.872, 20.928], [4.074, 10.647, 22.59], [4.085, 3.107, 22.57], [4.219, 6.888, 22.616]]}}], "notes_on_the_results": {"notes": ["in cell 1 one or more of the contact's atoms have at least four N neighbours, as in their nitride, which the mixed layer's thickness can miss; the barrier is that of this reacted interface", "the search could add or remove atoms at the chemical potentials given, as if from a reservoir, and the interface energy includes what that gained; had the two crystals been their only source, with pure elements left over, the same cells would give 1.55 J/m², or less if those elements reacted in turn"]}, "run_times": ["structure search with the learned potential PET-MAD (193 atoms): 1,282 s on 16 vCPUs (AMD EPYC).", "r²SCAN relaxation in our DFT code (193 atoms): 883 s on 16 vCPUs (Intel Xeon).", "r²SCAN single point in our DFT code (193 atoms): 605 s on 16 vCPUs (AMD EPYC)."]}